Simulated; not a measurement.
{"material": "amorphous SiO₂/largely crystalline HfO₂ with an oxide layer of 75% Dy and 25% Ta", "family": "dipole layers between amorphous silica and largely crystalline hafnia", "design": {"dopant": "Dy", "codopant": "Ta", "share": 25}, "added_cations_1e14_per_cm2": {"Dy": 5.44, "Ta": 1.81}, "method": "Learned potentials made this structure. NEP89 quenched the two films, and PET-MAD relaxed them, and then, with every mass set to 25 u, melted the middle of the stack at 5000 K, held it at 3200 K for 4.5 ps, cooled it to 1400 K in 9 ps and then to 100 K, and relaxed it. r²SCAN in our DFT code at 500 eV (PAW, Γ point, dipole correction) then relaxed it for up to 12 steps, towards 0.12 eV/Å. Atoms tagged 0 stayed where the potentials put them, and those tagged 2 moved as one body. The undoped stacks' and crystalline oxides' values were calculated beforehand in our DFT code, with the same PAW files. A threshold shift is the vacuum step of a blank, which is the same stack with a layer of HfO₂, less this stack's. The learned potential is poor for open 4f shells, so it melted Y in place of Dy, and only the DFT relaxation tells the two apart. There Dy is trivalent, with its 4f electrons held in the core, so their levels are left out of the gap.", "check_against_measurements": "This method missed its check: for six elements, differences between mean shifts were 0.32 V off, where 0.25 was allowed and predicting no change gives 0.44. That supports a large change's direction, and not its size. The other quantities are unchecked. Measured with Dy alone, in other stacks: about −0.25 V from a 1 nm cap, of which an unknown share reached the interface (Van Elshocht et al., Journal of Vacuum Science and Technology B 27, 209, 2009).", "limits": "There is no silicon channel, gate metal or fixed charge, and the layer was put at the interface by hand. The potentials have no explicit long-range electrostatics. PET-MAD's energies favour large dipoles more than r²SCAN's do, so it probably exaggerates differences between layers. The slab's free faces can set its gap. The melt's height is fixed by an assumed volume for each oxide, which the added thickness mostly repeats.", "note": "This is one small glass. Its step scatters from glass to glass by 0.6 to 1.2 V, depending on the layer, so only the mean of many is a prediction. A state's shares are as our DFT code divides it among the atoms, and another division would give other shares.", "caution": "Some of these results are doubtful; see the notes after them.", "zero_of_the_shifts": "The blank only adds HfO₂ to HfO₂, which should shift nothing, yet its vacuum step lies 0.26 ± 0.05 V from that of the stack with no layer, for an unknown cause. So the zero of these shifts is unsure by about that much, and those from the blank were mostly more negative than the measured ones.", "threshold_shift_of_all_cells_V": {"mean": -0.302, "standard_error": 0.072, "cells": 127, "mean_from_the_stack_with_no_layer": -0.039}, "r2SCAN": {"vacuum_step_hafnia_less_silica_eV": -1.714, "slab_gap_eV": 4.475, "highest_filled_state_shares": {"O": 0.95, "Si": 0.0, "Hf": 0.04, "Dy": 0.01, "Ta": 0.0}, "lowest_empty_state_shares": {"O": 0.44, "Si": 0.0, "Hf": 0.49, "Dy": 0.01, "Ta": 0.06}, "threshold_shift_V": -0.23, "largest_force_left_eV_per_angstrom": 0.276, "dopants": {"Dy": {"effective_coordination_number": 5.47, "oxygen_bond_angstrom": 2.264, "share_of_its_oxygens_on_Si": 0.32, "share_of_its_oxygens_on_Hf": 0.61}, "Ta": {"effective_coordination_number": 4.26, "oxygen_bond_angstrom": 1.886, "share_of_its_oxygens_on_Si": 0.11, "share_of_its_oxygens_on_Hf": 0.67}}, "Si_O_Si_bridges": 45, "oxygens_on_one_Si": 7, "O_O_bonds": 0}, "structure_from_the_learned_potentials": {"cell_angstrom": [10.5, 10.5, 29.0], "elements": "O O O O O Si Si O Si Si Si Si O O O O O O Si O O O Si O Si Si O Si Si O O O O O O Si O O O O Si O O O O Si Si Si O O O Si Si Si O O O O O O O Si O O O Si O O Si Si O O Hf Hf O Hf Hf O Hf O O O O O Hf O O O O Hf O O Hf Hf Hf Hf Hf O Hf O O Hf Hf O O O O O O O O Hf O O Hf O Hf O O O O O Hf O O Hf O O O O O Hf O O O O Hf O Hf O O O Hf O Dy O O Dy O Dy O O O O Dy Dy O Ta Ta O O Dy O O O O", "tags": "1110001010101101001111000100110001011100111010110101001111011100011100002121211222111211111221211111222121112222222222212111111221222111211212221111111111111111111111", "positions_angstrom": [[7.722, 0.742, 9.727], [1.307, 7.855, 9.606], [1.313, 6.885, 13.092], [3.056, 2.138, 5.133], [9.836, 2.84, 7.425], [6.588, 8.017, 8.382], [9.213, 6.516, 12.033], [6.633, 6.939, 7.178], [2.845, 8.25, 9.236], [5.746, 5.693, 6.69], [5.529, 2.981, 11.387], [9.728, 3.36, 5.871], [9.409, 9.313, 10.147], [3.237, 2.382, 14.284], [7.892, 8.933, 8.227], [2.827, 0.242, 10.906], [4.562, 0.267, 6.3], [6.863, 2.815, 7.365], [6.499, 7.757, 11.375], [1.532, 2.13, 12.026], [6.307, 1.56, 11.802], [6.321, 7.316, 9.82], [1.737, 2.535, 5.966], [1.404, 1.349, 7.042], [3.181, 6.99, 6.545], [0.782, 6.315, 9.817], [0.522, 5.616, 8.374], [4.098, 9.515, 7.166], [9.645, 9.54, 11.725], [4.598, 10.268, 12.848], [2.936, 9.624, 8.318], [5.341, 8.984, 8.056], [10.031, 4.957, 5.996], [0.492, 10.372, 11.768], [1.696, 6.51, 6.144], [1.375, 0.952, 10.952], [3.654, 8.418, 10.686], [3.708, 9.623, 18.304], [3.284, 7.019, 8.18], [5.412, 4.876, 8.051], [3.493, 9.586, 11.871], [0.68, 1.454, 9.557], [7.592, 6.612, 11.889], [1.871, 3.975, 6.735], [3.952, 2.936, 11.815], [6.883, 3.196, 5.771], [2.28, 5.761, 12.401], [2.698, 2.914, 12.816], [3.531, 8.483, 6.044], [1.824, 4.301, 13.082], [0.426, 2.668, 5.01], [1.445, 8.221, 14.041], [5.512, 3.273, 8.165], [0.095, 1.511, 7.998], [9.86, 6.242, 10.579], [6.204, 4.147, 12.219], [1.883, 5.632, 10.811], [3.809, 5.868, 12.721], [6.562, 4.777, 5.641], [8.769, 4.034, 15.441], [8.467, 0.078, 12.296], [8.626, 10.099, 8.992], [9.449, 0.382, 7.9], [4.343, 6.039, 5.965], [8.344, 2.953, 5.163], [7.236, 0.412, 11.219], [5.554, 2.945, 9.747], [7.284, 7.828, 15.069], [0.892, 5.282, 6.836], [4.426, 1.811, 5.923], [4.299, 2.592, 7.346], [5.72, 2.302, 5.075], [7.333, 1.759, 23.56], [0.371, 3.084, 19.825], [2.08, 0.616, 23.979], [0.225, 8.306, 19.909], [3.833, 1.766, 23.559], [7.301, 6.765, 18.003], [9.013, 0.181, 18.472], [2.078, 5.869, 23.987], [0.33, 3.019, 21.98], [9.08, 8.309, 23.928], [9.54, 6.621, 16.74], [7.37, 9.262, 18.125], [3.794, 3.012, 19.813], [5.585, 0.616, 23.982], [0.402, 9.858, 18.571], [5.572, 4.194, 20.233], [2.034, 1.8, 19.32], [7.28, 2.813, 19.754], [0.661, 6.796, 18.784], [0.328, 5.545, 22.172], [3.828, 7.019, 23.557], [2.135, 0.284, 17.998], [9.081, 9.677, 22.45], [4.186, 3.229, 16.065], [7.213, 8.087, 19.868], [9.063, 4.26, 20.334], [9.186, 5.518, 18.592], [0.161, 4.22, 18.252], [9.078, 5.867, 23.99], [0.33, 1.762, 23.56], [5.582, 9.68, 22.454], [5.362, 1.772, 19.545], [5.58, 5.872, 23.986], [9.272, 9.47, 16.571], [8.052, 0.89, 15.042], [2.095, 4.138, 20.399], [7.333, 0.294, 22.162], [5.58, 3.058, 23.934], [9.081, 3.054, 23.942], [2.08, 9.683, 22.45], [2.077, 8.31, 23.923], [0.33, 8.271, 21.97], [7.331, 7.016, 23.559], [0.33, 0.298, 22.164], [9.08, 4.426, 22.467], [7.34, 3.017, 21.981], [5.577, 8.312, 23.929], [5.605, 9.45, 20.283], [3.831, 8.271, 21.971], [9.72, 1.519, 17.014], [10.126, 0.416, 15.267], [3.874, 3.911, 17.97], [7.399, 1.431, 18.123], [7.935, 2.449, 16.357], [8.967, 7.003, 19.974], [7.335, 8.266, 21.972], [3.829, 5.544, 22.174], [9.601, 5.372, 13.111], [3.834, 0.297, 22.166], [5.58, 4.432, 22.464], [2.082, 3.057, 23.934], [7.57, 4.059, 18.166], [5.59, 6.939, 19.996], [0.203, 9.259, 14.22], [0.329, 7.018, 23.556], [4.924, 5.005, 15.597], [3.954, 8.237, 19.798], [9.079, 0.611, 23.98], [8.973, 9.515, 20.273], [7.332, 5.543, 22.173], [2.078, 4.43, 22.463], [3.832, 3.019, 21.977], [5.42, 5.545, 18.323], [2.094, 7.85, 15.462], [2.518, 9.136, 13.144], [6.522, 9.697, 14.009], [1.491, 0.204, 16.091], [3.374, 0.118, 14.868], [5.923, 2.384, 16.144], [5.255, 9.999, 15.63], [1.13, 4.746, 15.625], [2.108, 9.048, 20.361], [1.802, 6.334, 17.046], [5.716, 5.72, 13.601], [3.596, 1.364, 16.924], [10.366, 4.127, 14.467], [8.204, 7.913, 16.661], [9.517, 8.089, 12.391], [9.237, 1.756, 19.795], [5.496, 0.341, 17.738], [3.589, 6.835, 18.338], [6.661, 9.392, 11.195], [0.066, 2.276, 14.357], [5.643, 7.783, 12.734]]}, "structure_after_r2SCAN": {"cell_angstrom": [10.5, 10.5, 29.0], "elements": "O O O O O Si Si O Si Si Si Si O O O O O O Si O O O Si O Si Si O Si Si O O O O O O Si O O O O Si O O O O Si Si Si O O O Si Si Si O O O O O O O Si O O O Si O O Si Si O O Hf Hf O Hf Hf O Hf O O O O O Hf O O O O Hf O O Hf Hf Hf Hf Hf O Hf O O Hf Hf O O O O O O O O Hf O O Hf O Hf O O O O O Hf O O Hf O O O O O Hf O O O O Hf O Hf O O O Hf O Dy O O Dy O Dy O O O O Dy Dy O Ta Ta O O Dy O O O O", "tags": "1110001010101101001111000100110001011100111010110101001111011100011100002121211222111211111221211111222121112222222222212111111221222111211212221111111111111111111111", "positions_angstrom": [[7.697, 0.736, 9.734], [1.181, 7.924, 9.462], [1.098, 6.98, 12.862], [3.056, 2.138, 5.133], [9.836, 2.84, 7.425], [6.588, 8.017, 8.382], [8.978, 6.509, 11.89], [6.633, 6.939, 7.178], [2.756, 8.243, 9.186], [5.746, 5.693, 6.69], [5.456, 2.98, 11.384], [9.728, 3.36, 5.871], [9.297, 9.316, 10.239], [2.956, 2.506, 14.073], [7.892, 8.933, 8.227], [2.892, 0.278, 10.788], [4.562, 0.267, 6.3], [6.863, 2.815, 7.365], [6.382, 7.825, 11.375], [1.425, 2.035, 11.93], [6.31, 1.59, 11.811], [6.27, 7.408, 9.827], [1.737, 2.535, 5.966], [1.404, 1.349, 7.042], [3.181, 6.99, 6.545], [0.657, 6.404, 9.754], [0.522, 5.616, 8.374], [4.098, 9.515, 7.166], [9.703, 9.509, 11.846], [4.444, 10.368, 12.766], [2.936, 9.624, 8.318], [5.341, 8.984, 8.056], [10.031, 4.957, 5.996], [0.621, 10.178, 11.477], [1.696, 6.51, 6.144], [1.402, 0.893, 10.814], [3.495, 8.375, 10.662], [3.098, 9.621, 17.866], [3.284, 7.019, 8.18], [5.412, 4.876, 8.051], [3.402, 9.577, 11.798], [0.685, 1.52, 9.51], [7.346, 6.57, 11.88], [1.871, 3.975, 6.735], [3.828, 2.956, 11.651], [6.883, 3.196, 5.771], [2.086, 5.815, 12.285], [2.518, 2.998, 12.579], [3.531, 8.483, 6.044], [1.544, 4.322, 12.793], [0.426, 2.668, 5.01], [1.179, 8.302, 13.825], [5.512, 3.273, 8.165], [0.095, 1.511, 7.998], [9.703, 6.301, 10.461], [6.019, 4.149, 12.294], [1.81, 5.746, 10.685], [3.567, 5.841, 12.785], [6.562, 4.777, 5.641], [8.49, 4.078, 15.208], [8.61, 0.214, 12.303], [8.632, 10.09, 9.019], [9.449, 0.382, 7.9], [4.343, 6.039, 5.965], [8.344, 2.953, 5.163], [7.318, 0.474, 11.269], [5.569, 2.953, 9.748], [6.75, 7.65, 14.782], [0.892, 5.282, 6.836], [4.426, 1.811, 5.923], [4.299, 2.592, 7.346], [5.72, 2.302, 5.075], [6.78, 1.84, 23.14], [-0.142, 3.134, 19.416], [1.527, 0.697, 23.559], [-0.31, 8.379, 19.503], [3.279, 1.847, 23.139], [6.838, 6.797, 17.664], [8.514, 0.264, 18.06], [1.524, 5.95, 23.567], [-0.223, 3.1, 21.56], [8.527, 8.39, 23.508], [9.125, 6.654, 16.411], [6.968, 9.288, 17.714], [3.243, 3.07, 19.421], [5.032, 0.697, 23.562], [-0.154, 9.835, 18.051], [5.031, 4.279, 19.825], [1.473, 1.848, 18.921], [6.741, 2.89, 19.356], [0.137, 6.774, 18.546], [-0.225, 5.626, 21.752], [3.275, 7.1, 23.137], [1.589, 0.339, 17.569], [8.528, 9.758, 22.03], [3.698, 3.403, 15.798], [6.703, 8.14, 19.462], [8.529, 4.321, 19.934], [8.669, 5.577, 18.257], [-0.351, 4.281, 17.852], [8.525, 5.948, 23.57], [-0.224, 1.843, 23.14], [5.028, 9.762, 22.034], [4.858, 1.864, 19.215], [5.027, 5.953, 23.566], [8.693, 9.496, 15.905], [7.581, 1.065, 14.671], [1.554, 4.205, 19.987], [6.78, 0.375, 21.742], [5.026, 3.139, 23.514], [8.528, 3.135, 23.522], [1.526, 9.764, 22.03], [1.524, 8.392, 23.503], [-0.224, 8.352, 21.55], [6.778, 7.098, 23.139], [-0.224, 0.379, 21.744], [8.527, 4.508, 22.047], [6.786, 3.098, 21.561], [5.023, 8.393, 23.509], [5.06, 9.563, 19.757], [3.278, 8.352, 21.55], [9.269, 1.537, 16.611], [9.66, 0.536, 14.821], [3.263, 4.054, 17.668], [6.872, 1.485, 17.722], [7.415, 2.554, 16.0], [8.438, 7.08, 19.63], [6.782, 8.347, 21.552], [3.276, 5.625, 21.754], [9.415, 5.347, 12.916], [3.28, 0.378, 21.746], [5.027, 4.513, 22.044], [1.529, 3.138, 23.514], [7.065, 4.112, 17.776], [5.061, 7.048, 19.605], [-0.044, 9.434, 13.658], [-0.225, 7.1, 23.136], [4.578, 5.185, 15.573], [3.386, 8.291, 19.394], [8.526, 0.692, 23.56], [8.45, 9.606, 19.869], [6.779, 5.624, 21.753], [1.524, 4.511, 22.043], [3.279, 3.1, 21.557], [4.891, 5.625, 17.922], [1.466, 7.882, 15.325], [2.441, 9.136, 13.118], [6.238, 9.766, 13.908], [1.058, 0.319, 15.645], [3.119, 0.304, 14.648], [5.446, 2.602, 15.708], [4.926, 10.06, 15.499], [0.975, 4.584, 15.384], [1.55, 9.177, 19.944], [1.283, 6.262, 16.822], [5.517, 5.836, 13.57], [3.18, 1.471, 16.686], [10.093, 4.125, 14.249], [7.758, 7.905, 16.292], [9.214, 8.033, 12.33], [8.716, 1.815, 19.374], [4.986, 0.289, 17.609], [3.035, 6.871, 18.021], [6.706, 9.451, 11.402], [-0.322, 2.312, 13.939], [5.316, 7.827, 12.558]]}, "notes_on_the_results": {"known_limit": "Where our DFT code holds a lanthanide's 4f shell in the core, it uses pslibrary's PAW files with an added f projector. That projector was set by agreement with VASP, so a repeat in VASP isn't wholly independent. "}, "run_times": ["melt and quench of 2 cells with the learned potential PET-MAD, 64 runs (166 atoms): 2,088 to 6,981 s each on 4 vCPUs (AMD EPYC, Intel Xeon).", "r²SCAN relaxation in our DFT code, 127 runs (166 atoms): 126 to 1,321 s each on 16 vCPUs (AMD EPYC, Intel Xeon).", "HSE06 single point in our DFT code, 4 runs (166 atoms): 553 to 970 s each on 16 vCPUs (AMD EPYC, Intel Xeon)."]}